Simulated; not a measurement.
{"defect": "a vacancy of O", "place": "5.2 Å from the electrode's outer plane at interface 2, in the amorphous HfO₂", "stack": "amorphous HfO₂ between Ru(0001) electrodes", "series": ["A vacancy of O, in a stack of amorphous HfO₂ between Ru(0001) electrodes, by its depth"], "model": "The clean cell has 204 atoms and an area of 95 Å², with sides of 9.8 and 9.8 Å. It repeats the electrode and the oxide with no vacuum, so it's a shorted capacitor with two interfaces, whose outer planes of metal are 19.0 Å apart. The electrode is 5 atomic planes of hcp Ru(0001). It has r²SCAN's lattice. The oxide has its exact formula, with no further oxygen for the electrode. So thin a glass lies partly in layers along the electrodes. The learned potential PET-MAD melted the oxide and cooled it over 19 ps to its bulk's density, with springs that kept the electrode whole and the layers from mixing. r²SCAN took the lowest of 2 such stacks, tried 14 local disturbances on it (none of the last round lowered it by over 0.06 eV), and relaxed its atoms and period. It is one model, and a real interface has many structures. A barrier comes from a straight line through the oxide's inner potentials, extended towards the metal, though in a glass they can bend. ", "method": "Plane-wave PAW DFT, with waves that fade out about a cutoff of 510 eV and end at 561, a shifted 2×2×1 k-mesh and 0.2 eV of Gaussian smearing, extrapolated to none. The meta-GGA r²SCAN and the screened hybrid HSE06 each relaxed all the atoms, and the meta-GGA LAK is a single point on r²SCAN's structures. Each functional's last run had a search for lower electronic states, and a free spin unless a note says otherwise. A hybrid gives the oxide the widest gap of these, and is the least suited to the metal. The learned potential PET-MAD relaxed 8 starts at this site. r²SCAN relaxed 1 of the resulting forms and the unrelaxed site, and then the lowest with its ions moved as for a higher and a lower charge. HSE06 began from r²SCAN's lowest, from any near rival of another charge, from the unrelaxed site, and with those moves if a level lay near the Fermi level. Before r²SCAN's lowest form was chosen, another learned potential relaxed 64 distortions of the best so far, which gave no new form to try. The lattice is the clean stack's. Every formation energy includes r²SCAN's step to a 4×4×1 mesh, which is −0.06 eV. The oxide's band edges are its bulk's in the same functional, lined up by the potential at its inner atoms. A glass's lie in the tails of its bands. The cell is neutral, so any charge on the defect comes from the electrodes, whose Fermi level sets it. Every value is for this cell's 10.5 × 10¹³ defects per cm², with no correction to a lone defect. Inside the oxide that density favours smaller charges, lowers a positive defect's levels and raises a negative one's. No value has vibrations or temperature.", "known_errors": "Against 10 measured barriers for electrons, in stacks with stoichiometric interfaces, HSE06 was 1.34 eV off on average (42% of their size), mostly too low. That failed our check, as it did no better between like cases than predicting no change. Against 8 measured barriers for electrons, in stacks with oxidised interfaces, HSE06 was 0.80 eV off on average (25% of their size), mostly too low. That failed our check, as it did no better between like cases than predicting no change. A defect's shift of the barrier had the measured sign in 9 of 9 cases in HSE06, as a median over sites, though 7 of those medians were under 0.1 eV. No formation energy or size of a shift was checked. Where this model's barriers differ from a real gate's, a defect inside the oxide can take another charge there, and its energy differs by about its charge times that. In r²SCAN, doubling the cell's area (at one k-point) lowered the formation energies of charged defects inside the oxide by 0.07 to 0.21 eV in HfO₂ (four cases, averaging 3.5% of their mean size) and by 0.4 to 0.5 eV in SiO₂ (three, 23%). It moved two in amorphous Al₂O₃ by −0.1 and +0.7 eV, the second of which had rebuilt the small cell's glass, and two at an interface by up to 0.06 eV. A harder search, from other random starts, agreed within 0.02 eV in 22 of 23 sampled cases, and lowered one O vacancy in a glass by 1.4 eV (23%). Both used only PET-MAD. Further starts from another learned potential lowered 5 of 50 cases by over 0.1 eV, by a median of 0.4 eV (19%) and up to 4.8, and the method says whether this case had those. No search annealed, so a lower form can still be missed, above all in a glass.", "notes": ["In HSE06 and r²SCAN the bonding also changed over 5 Å from the defect (Ru64–O114), which is particular to this model, and the bands' shifts include that dipole.", "By a continuum model that is good to about a factor of two, with a charge of +2 its periodic copies raise the formation energy by roughly 0.1 eV, against a lone defect's between the same electrodes.", "With a free spin HSE06 makes a false magnet of this electrode (0.26 μB on its average atom), so its values here have no spin.", "In LAK the spins of far atoms differ from the clean stack's, which adds noise to that energy.", "So the bands' shifts may include about that much of the stack's own rearrangement."], "conventions": "A formation energy exchanges atoms with O₂ molecules. Edges and peaks count from the Fermi level, and the near atoms' places from the defect, with z rising through the oxide from interface 1 to 2. The barrier runs from the Fermi level to the oxide's conduction edge, and HSE06's is for its own relaxed stack. The bands' shift fades towards a far electrode because the two are shorted. A peak is one in the density of Kohn–Sham states on the oxide's atoms near the defect, between −5 and +2.8 eV, and isn't a charge transition level. An orbital of both spins that lay wholly on those atoms would count as two states. The defect's charge state counts from the clean site, and is inferred from the count of electrons, the spin and the electrode's gain of Bader electrons, where those agree. Other charge states are given if they were found within 0.7 eV in r²SCAN, or 0.35 in HSE06. The electrode's gain is a tenth to four fifths of the charge, since the oxide's polarisation offsets part of it, and its outer layer can take part. The energy of moving this site's O atom elsewhere is the vacancy's formation energy plus that of the O in its new place, in a separate cell with r²SCAN's structure, so the two don't interact. A negative scavenging energy means that the electrode's interior would take it. An O that is added at the interface often takes another's site and pushes that one along it or into the oxide, so its energy depends on this model's structure.", "the_site_in_the_clean_stack_in_r²SCAN": [{"atom": "O162", "bonds_angstrom": ["Hf 2.04", "Hf 2.07", "Hf 2.23"], "bader_charge": -1.34}], "formation_energy_eV": {"HSE06": 3.74, "LAK": 4.84, "r²SCAN": 4.51}, "inferred_charge_state": {"HSE06": "+2", "LAK": "+2", "r²SCAN": "+2"}, "scavenging_energies_eV": {"between the electrode's inner atoms": {"HSE06": 4.81, "LAK": 5.93, "r²SCAN": 5.43}}, "moving_its_O_to_the_nearer_interface_eV": {"LAK": 1.68, "r²SCAN": 1.24}, "electron_barrier_of_the_clean_interface_eV": {"HSE06": 2.63, "LAK": 2.25, "r²SCAN": 2.17}, "agreement_of_the_functionals": {"formation_energy": "the same sign in all, with a spread of 1.10 eV, or 25% of its mean size"}, "relaxed_structure": {"HSE06": {"bonds_angstrom": {"Hf148": {"O161": 2.0, "O135": 2.03, "O203": 2.07, "O177": 2.14, "O90": 2.25, "O137": 2.26}, "Hf102": {"O101": 1.96, "O176": 1.99, "O198": 2.0, "O149": 2.05, "O92": 2.13}, "Hf134": {"O136": 1.98, "O153": 2.03, "O177": 2.09, "O180": 2.13, "O90": 2.13, "O151": 2.14}}, "distances_across_the_vacancy_angstrom": {"Hf148–Hf134": {"now": 3.43, "clean": 3.17}, "Hf148–Hf102": {"now": 4.27, "clean": 3.64}, "Hf102–Hf134": {"now": 4.51, "clean": 3.73}}, "new_bonds_between_host_atoms_angstrom": {"Ru64–O114": 2.26, "O92–Hf102": 2.13, "Hf126–O187": 1.99}, "broken_bonds_angstrom": {"Hf80–O117": 2.96, "Hf85–O177": 3.44, "O105–Hf126": 3.35, "Hf126–O145": 3.43, "Hf126–O189": 3.26}, "largest_move_of_a_host_atom_angstrom": {"within 5 Å": 0.95, "beyond": 0.42}, "near_atoms_angstrom": {"Hf148": [-0.12, -0.18, -2.19], "O177": [-0.25, 1.78, -1.35], "O90": [1.85, 0.4, -1.29], "O149": [-1.9, 1.34, 0.67], "Hf134": [1.36, 2.04, -0.03], "O203": [-1.38, -1.64, -1.45], "Hf102": [-1.99, -0.47, 1.64], "O198": [-0.61, -1.93, 1.72], "O153": [0.85, 1.68, 1.9], "O135": [1.2, -1.72, -2.12], "O119": [2.73, -1.01, 1.19], "O137": [-2.28, 0.51, -2.29], "Hf163": [2.78, -1.59, -0.77], "Hf110": [-2.26, 2.39, -1.3], "Hf181": [1.42, -2.47, 2.15], "O192": [1.31, -0.79, 3.24], "O96": [1.72, -3.13, 0.25], "O151": [3.2, 1.53, 0.93], "O176": [-3.56, -0.85, 0.48], "O101": [-2.37, 0.71, 3.15], "O161": [-0.1, 0.45, -4.09], "O136": [1.36, 3.92, 0.59], "O180": [2.9, 2.83, -1.27], "O92": [-3.01, -1.91, 2.83]}}, "r²SCAN": {"bonds_angstrom": {"Hf148": {"O161": 1.99, "O135": 2.04, "O203": 2.06, "O177": 2.16, "O90": 2.23, "O137": 2.25}, "Hf102": {"O101": 1.96, "O176": 1.99, "O198": 2.01, "O149": 2.06, "O92": 2.13}, "Hf134": {"O136": 1.98, "O153": 2.03, "O177": 2.1, "O90": 2.12, "O180": 2.13, "O151": 2.16}}, "distances_across_the_vacancy_angstrom": {"Hf148–Hf134": {"now": 3.41, "clean": 3.17}, "Hf148–Hf102": {"now": 4.17, "clean": 3.63}, "Hf102–Hf134": {"now": 4.45, "clean": 3.73}}, "new_bonds_between_host_atoms_angstrom": {"Ru64–O114": 2.38, "Hf126–O187": 2.02}, "broken_bonds_angstrom": {"Hf80–O117": 2.9, "Hf85–O177": 3.26, "O105–Hf126": 3.22, "Hf126–O145": 3.35, "Hf126–O189": 3.09}, "largest_move_of_a_host_atom_angstrom": {"within 5 Å": 0.83, "beyond": 0.33}}}, "other_minima_without_the_electronic_search": {"HSE06": [{"eV_higher": 0.05}]}, "electrons": {"HSE06": {"oxide_edges_nearest_the_defect_in_the_clean_stack_eV": {"valence": -3.0, "conduction": 2.56}, "those_edges_as_the_layer_of_defects_shifts_them_eV": {"valence": -3.47, "conduction": 2.08}, "peaks_that_it_adds_in_that_gap": [{"eV": 2.04, "state": "empty", "states_on_the_near_atoms": 1.5, "mostly_on": ["Hf148", "Hf102"]}], "bader_electrons_gained_by_the_electrode": 0.8, "bader_charges": {"Hf148": 2.74, "Hf102": 2.67, "Hf134": 2.7}, "their_changes_from_the_clean_stack": {"Hf148": -0.02, "Hf102": -0.06, "Hf134": -0.05}, "shift_of_the_oxide's_bands_eV_by_distance_from_that_interface": {"4 Å": -0.4, "8 Å": -0.46, "10 Å": -0.25, "13 Å": -0.18, "15 Å": -0.15}}, "LAK": {"oxide_edges_nearest_the_defect_in_the_clean_stack_eV": {"valence": -2.4, "conduction": 2.18}, "those_edges_as_the_layer_of_defects_shifts_them_eV": {"valence": -2.83, "conduction": 1.75}, "peaks_that_it_adds_in_that_gap": [{"eV": 1.55, "state": "empty", "states_on_the_near_atoms": 1.6, "mostly_on": ["Hf148", "Hf102"]}], "bader_electrons_gained_by_the_electrode": 0.84, "bader_charges": {"Hf148": 2.73, "Hf102": 2.67, "Hf134": 2.71}, "their_changes_from_the_clean_stack": {"Hf148": -0.03, "Hf102": -0.06, "Hf134": -0.05}, "spin_on_the_near_atoms_muB": 0.0, "shift_of_the_oxide's_bands_eV_by_distance_from_that_interface": {"4 Å": -0.33, "8 Å": -0.46, "10 Å": -0.25, "13 Å": -0.17, "15 Å": -0.14}}, "r²SCAN": {"oxide_edges_nearest_the_defect_in_the_clean_stack_eV": {"valence": -2.33, "conduction": 2.11}, "those_edges_as_the_layer_of_defects_shifts_them_eV": {"valence": -2.76, "conduction": 1.69}, "peaks_that_it_adds_in_that_gap": [{"eV": 1.59, "state": "empty", "states_on_the_near_atoms": 1.6, "mostly_on": ["Hf148", "Hf102"]}], "bader_electrons_gained_by_the_electrode": 0.77, "bader_charges": {"Hf148": 2.69, "Hf102": 2.62, "Hf134": 2.65}, "their_changes_from_the_clean_stack": {"Hf148": -0.02, "Hf102": -0.06, "Hf134": -0.05}, "spin_on_the_near_atoms_muB": 0.0, "shift_of_the_oxide's_bands_eV_by_distance_from_that_interface": {"4 Å": -0.33, "8 Å": -0.44, "10 Å": -0.25, "13 Å": -0.17, "15 Å": -0.14}}}, "run_times": ["search of the defect's forms with the learned potential PET-MAD, 3 runs (203 to 205 atoms): 240 to 290 s each on 16 vCPUs (AMD EPYC).", "relaxation with r²SCAN, 19 runs (203 to 205 atoms): 102 to 1,387 s each on 16 vCPUs (AMD EPYC, Intel Xeon).", "single point with r²SCAN, 8 runs (203 to 205 atoms): 453 to 1,947 s each on 16 vCPUs (AMD EPYC, Intel Xeon).", "relaxations with a learned potential, and not DFT, 3 runs (203 to 205 atoms): 6 to 17 s each on one shared H100.", "single point with HSE06, 5 runs (203 to 205 atoms): 61 to 1,235 s each on one H200.", "relaxation with HSE06 (204 atoms): 37 s on one H100.", "relaxation with HSE06, 3 runs (203 to 204 atoms): 25 to 39 s each on one H200.", "single point with LAK, 4 runs (203 to 205 atoms): 2,827 to 6,884 s each on 16 vCPUs (AMD EPYC).", "survey of an interstitial's places with the learned potential PET-MAD, 2 runs (205 atoms): 71 to 101 s each on 16 vCPUs (AMD EPYC, Intel Xeon).", "single point with PBEsol, 3 runs (204 to 205 atoms): 479 to 1,218 s each on 16 vCPUs (AMD EPYC).", "single point with HSE06 (205 atoms): 74 s on one H100."]}